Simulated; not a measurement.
{"formula": "CuMgP4O12", "space_group": "C2/c", "property": "band gap and magnetic moments under pressure", "method": {"name": "r²SCAN, from cells of slightly less and more volume with the shape and atoms relaxed, at 0 K", "program": "dft", "known_error": "In our tests of r²SCAN on nine mostly stiff crystals without moments, the gap's dE/d ln V was on average 1.0 eV from the measured one and its dE/dP 7 meV per GPa, though a soft crystal's error per GPa can be many times that, and those tests say nothing of a magnet's slopes."}, "notes": ["The remaining notes are on the crystal's structure and ground state.", "r²SCAN can choose the wrong magnetic order, or give one to a crystal that really has none."], "caution": "Some of these results are doubtful; see the notes after them.", "structure": {"cell": {"a": 11.575, "b": 8.355, "c": 9.914, "beta": 119.07}, "sites": [["Cu", "4c", 0.25, 0.25, 0], ["Mg", "4e", 0, 0.5464, 0.25], ["P", "8f", 0.0103, 0.238, 0.4787], ["P", "8f", 0.1959, 0.0107, 0.7078], ["O", "8f", 0.037, 0.3767, 0.4076], ["O", "8f", 0.054, 0.2648, 0.9216], ["O", "8f", 0.0734, 0.1086, 0.1515], ["O", "8f", 0.1461, 0.1457, 0.5774], ["O", "8f", 0.1935, 0.4264, 0.7993], ["O", "8f", 0.2193, 0.0772, 0.8572]], "relaxed_in": "r²SCAN", "starting_structure": "a calculated one from the Materials Project"}, "values": {"gap_slope_with_pressure_meV_per_GPa": 7.5, "gap_slope_with_log_volume_eV": -0.5, "least_direct_gap_slope_with_log_volume_eV": -0.53, "log_moment_slope_with_log_volume": 0.07, "hydrostatic_bulk_modulus_GPa": 66.6}, "ground_state": {"method": "r²SCAN", "program": "dft", "energy_above_hull_meV_per_atom": 4, "band_gap_eV": 1.23, "magnetic_order": "ferromagnetic", "kind_of_order_is_decided_in_this_method": false}, "notes_on_the_results": {"notes": ["With 2% less and more volume (steps of 0.02 in ln V), and the shape and atoms relaxed, in the same magnetic order, the pressure changes by +1.40 and −1.26 GPa, which is a bulk modulus of 66.6 GPa. Each 1% of volume changes a by 0.42%, b by 0.24% and c by 0.39%, and the angles too.", "The r²SCAN gap changes by +11 meV when squeezed and by −9 meV when stretched, so dE/d ln V is −0.50 eV and dE/dP is 7.5 meV per GPa.", "The least direct gap changes by +12 meV when squeezed and by −9 meV when stretched, so its dE/d ln V is −0.53 eV and its dE/dP is 7.9 meV per GPa.", "The integral of the spin density's size, which is 0.06 μB per atom, changes by −0.13% when squeezed and by +0.13% when stretched, so d ln m/d ln V is 0.07. The net moment doesn't change.", "A slope of under 1 eV in the volume is within the method's error, so even its sign is unsure.", "The remaining notes are on the crystal's structure and ground state.", "The magnetic order is undecided, since the lowest states are too close to rank with confidence.", "Without a U, the gap in r²SCAN of a compound with moments on an open d shell can be several times too narrow."]}, "run_times": {"this_property": ["r²SCAN relaxation in a fixed cell, 9 runs (36 atoms, 100 k-points, spin-polarised): from 50 s (5 steps) to 2.9 min (7 steps) on 16 vCPUs, summing to 16 min.", "r²SCAN single point with band energies, 3 runs (36 atoms, 100 k-points, bands at 37 k-points, spin-polarised): 21 to 30 s each on 16 vCPUs (AMD EPYC), summing to 77 s.", "Together these used 4.5 vCPU-hours."]}}